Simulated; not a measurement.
{"formula": "Hf6CoCu", "space_group": "I4/mmm", "property": "electric field gradients and quadrupole couplings", "method": {"name": "r²SCAN", "program": "dft", "known_error": "In our tests on 74 crystals, none a known magnet or with a U, 83 quadrupole couplings lay typically 10% from the measured ones, but small ones can be far off, and in four salts with nearly degenerate d orbitals Fe's Mössbauer splittings were mostly 1.6 to 3 times too large."}, "notes": ["The gradients are for atoms at rest. Vzz is the tensor's principal value of largest size. A coupling is the size of eQVzz/h, for the isotope's tabulated quadrupole moment Q (Stone, IAEA, INDC(NDS)-0833, 2021). A site's number counts its element's sites in the structure's order.", "Spin–orbit coupling is left out, which can move the gradients at and beside Hf. In our tests it moved some heavy elements' by next to nothing, and Bi's in Bi₂Se₃ by over half.", "The gradients are those of the magnetic state, whose order, uneven filling of the orbitals or slight distortion can give a site a gradient or an asymmetry that the structure's symmetry forbids. Where it makes a site's atoms differ, the largest is given. An NQR line leaves out the hyperfine field of that order, which would split it.", "The remaining notes are on the crystal's structure and ground state.", "r²SCAN puts the magnetic metals Cr, Fe and Co too low in energy beside many of their compounds, so one that has been made can seem unstable, most of all where that element is among its competing phases.", "r²SCAN can give a metal moments that are too large, or that the real one lacks, and can choose the wrong order."], "caution": "Some of these results are doubtful; see the notes after them.", "structure": {"cell": {"a": 4.476, "c": 15.344}, "sites": [["Hf", "4e", 0, 0, 0.2498], ["Hf", "8g", 0, 0.5, 0.1081], ["Co", "2a", 0, 0, 0], ["Cu", "2b", 0, 0, 0.5]], "relaxed_in": "r²SCAN", "starting_structure": "a calculated one from the Alexandria database"}, "values": {"sites": {"Hf1": {"Vzz_1e21_V_per_m2": -1.87, "asymmetry": 0.0, "isotope": "177Hf", "quadrupole_coupling_size_MHz": 152, "highest_NQR_line_MHz": 32.6}, "Hf2": {"Vzz_1e21_V_per_m2": 1.08, "asymmetry": 0.56, "isotope": "177Hf", "quadrupole_coupling_size_MHz": 87.9, "highest_NQR_line_MHz": 18.2}, "Co": {"Vzz_1e21_V_per_m2": -2.43, "asymmetry": 0.0, "isotope": "59Co", "quadrupole_coupling_size_MHz": 24.7, "highest_NQR_line_MHz": 5.3}, "Cu": {"Vzz_1e21_V_per_m2": -1.83, "asymmetry": 0.0, "Vzz_axis": "along c", "isotope": "63Cu", "quadrupole_coupling_size_MHz": 9.72, "highest_NQR_line_MHz": 4.86}}}, "ground_state": {"method": "r²SCAN", "program": "dft", "energy_above_hull_meV_per_atom": 51, "magnetic_order": "antiferromagnetic"}, "notes_on_the_results": {"notes": ["By Löwdin's projections, Cu's d orbitals hold 9.64 electrons, and dxy + dx²−y² − (dxz + dyz)/2 − dz² is −0.01, with z along the axis of Vzz. These counts move charge from anions to cations, so they compare only between sites with like neighbours, and to about 0.03 electron. A positive imbalance makes Vzz more positive, but uneven p orbitals, which aren't counted, often outweigh it.", "At Hf1, Hf2 and Co, a coarser mesh of k-points may change the gradient by up to a quarter, or by 0.04 × 10²¹ V/m² where it is small."]}, "run_times": {"this_property": ["r²SCAN single point with electric field gradients, 2 runs (16 atoms, spin-polarised): 2.0 min (288 k-points) and 2.5 min (588 k-points) on 16 vCPUs (Intel Xeon).", "r²SCAN single point (16 atoms, 288 k-points, spin-polarised): 68 s on 16 vCPUs (AMD EPYC).", "Together these used 90 vCPU-minutes."]}}